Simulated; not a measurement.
{"formula": "NdTe2", "space_group": "P4/nmm", "property": "relaxed structure and formation energy", "method": {"name": "r²SCAN+rVV10", "program": "our DFT code", "known_error": "On compounds with a large volume per atom in our tests, it missed measured formation enthalpies by 0.06 eV per atom and volumes by 1.7% on average. Its competing phases and elements may have used any of our builds. Put on one zero, their energies agreed within 0.13 meV per atom in nine of ten, but about one magnetic run in fifty ended in another state."}, "notes": ["A learned potential took the relaxation's first steps, and DFT finished it. No distortion of lower symmetry was looked for, except any that an order of spins or orbitals brings, so the crystal may be unstable against one.", "The values with spin–orbit coupling rest on a further run, with no atom moved. All the others leave it out. In our tests on six compounds, our DFT code and VASP differed by 0.01 eV per atom on average in the coupling's effect on the formation energy. The coupling's change in the states at the Fermi level is from a coarse mesh of k-points, which in our tests left it up to 0.06 per eV per atom off.", "The hull is built from a list of measured and predicted phases of these elements, in the same method. Most of those were relaxed by a learned potential and then loosely by DFT, which in a few left the potential's cell as it was.", "The states at the Fermi level are averaged over about 0.1 eV.", "A label such as Te1 counts that element's sites, in the structure's order.", "The formation energy is relative to double hcp Nd and trigonal Te.", "Nd is calculated as trivalent, with its 4f electrons held in the core, so their moment and levels are left out. Its PAW file is pslibrary's, regenerated with an added f projector that was set by agreement with VASP.", "Holding 4f in the core leaves false steps in formation energy from one lanthanide to the next. The energy above the hull mostly cancels these steps. A frozen 4f shell overstates the lanthanides' contraction.", "Its values with spin–orbit coupling are our DFT code's without it, plus the changes that VASP finds in r²SCAN, since our DFT code can't add it with our PAW files that hold 4f electrons in the core."], "structure": {"origin_choice": 2, "cell": {"a": 4.498, "c": 9.087}, "sites": [["Nd", "2c", 0.25, 0.25, 0.2711], ["Te", "2a", 0.75, 0.25, 0], ["Te", "2c", 0.25, 0.25, 0.6305]], "relaxed_in": "r²SCAN+rVV10", "before_relaxation": {"source": "a calculated one from the Materials Project", "space_group": "P4/nmm", "origin_choice": 2, "cell": {"a": 4.514, "c": 9.171}, "sites": [["Nd", "2c", 0.25, 0.25, 0.2721], ["Te", "2a", 0.75, 0.25, 0], ["Te", "2c", 0.25, 0.25, 0.6297]]}}, "values": {"formation_energy_eV_per_atom": -1.494, "energy_above_hull_meV_per_atom": 12, "band_gap_eV": 0.0, "states_at_fermi_level_per_eV_per_atom": 0.18, "unenhanced_sommerfeld_coefficient_mJ_per_K2_per_mol_of_atoms": 0.43, "density_g_per_cm3": 7.22, "volume_Å3_per_atom": 30.64, "magnetic_order_without_4f_moments": "none", "formation_energy_with_spin_orbit_eV_per_atom": -1.48, "band_gap_with_spin_orbit_eV": 0.0, "states_at_fermi_level_with_spin_orbit_per_eV_per_atom": 0.19, "dimensions_of_bonding": 3, "is_polar": false, "nearest_neighbours_Å": {"Te–Te": 3.18, "Nd–Te": 3.27}, "neighbours": {"Nd": "9 Te (1 at 3.27, 4 at 3.30 and 4 at 3.34 Å)", "Te1": "4 Te at 3.18 Å and 4 Nd at 3.34 Å", "Te2": "5 Nd (1 at 3.27 and 4 at 3.30 Å)"}, "lowest_mixture_of_other_formulas": [{"formula": "Nd10Te19", "space_group": "P4_2/n", "share_of_atoms": 0.879, "formation_energy_eV_per_atom": -1.553, "structure_is_by_analogy": true}, {"formula": "NdTe3", "space_group": "Cmcm", "share_of_atoms": 0.121, "formation_energy_eV_per_atom": -1.166, "structure_is_from": "the Materials Project"}], "energy_above_that_mixture_meV_per_atom": 12}, "measured": ["Measured: band gap 0.48 eV.", "Measured: volume 29.30 Å³/atom (diffraction)."], "notes_on_the_results": {"notes": ["Through its 9 Te, Nd shares faces with 4 Nd, edges with 8 Nd, and corners with 4 Nd.", "Another structure of this formula, one built by analogy in space group P4bm, lies 2 meV per atom below the crystal, which counts as a tie, and has nearly the same volume.", "The relaxed crystal is itself among the listed phases, one from the Materials Project, and the Materials Project or the COD lists a sample in its space group.", "No lower state came from starting with parallel spins."]}, "run_times": {"relaxation_and_ground_state": ["The learned potential PET-OMat, first guess at the structure, which DFT may not use (6 atoms): 10 s on 4 vCPUs (AMD EPYC).", "Our DFT code, r²SCAN+rVV10 single point, 5 runs (6 atoms): from 6 s (192 k-points, light settings) to 10 s (486 k-points) on 4 vCPUs (AMD EPYC), summing to 39 s.", "Our DFT code, r²SCAN+rVV10 relaxation (6 atoms, 196 k-points, 5 steps): 11 s on 4 vCPUs (AMD EPYC).", "Our DFT code, r²SCAN+rVV10 relaxation (6 atoms, 486 k-points, 4 steps): 17 s on 16 vCPUs (Intel Xeon).", "Our DFT code, r²SCAN+rVV10 single point with band energies (6 atoms, 216 k-points, bands at 126 k-points): 7 s on 16 vCPUs (Intel Xeon)."]}}